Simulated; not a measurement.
{"formula": "AcCrGeO6", "space_group": "P-31c", "property": "effective masses", "method": {"name": "r²SCAN+U without spin–orbit coupling or phonons, as the bare bands' conductivity masses, averaged over each edge's carriers at 300 K", "program": "The DFT code and BoltzTraP2 26.3.1"}, "notes": ["A carrier's mass is the harmonic mean over directions.", "The distance to the next band is the least at one k-point, among the states within 0.1 eV of the edge.", "A density-of-states mass is that of one band with both spins which would hold as many carriers.", "The moments are held in their order, which a real crystal may have lost at 300 K. Another order, even of nearly the same energy, can halve or double a heavy mass.", "These masses can depend strongly on the U, and with the same U two codes differed by a quarter in one of our tests. Real carriers in such a crystal may hop as small polarons, which are left out.", "Coordinates of k are in the reciprocal axes of the conventional cell.", "The remaining notes are on the crystal's structure and ground state.", "r²SCAN+U can choose the wrong magnetic order, or give one to a crystal that really has none."], "caution": "Some of these results are doubtful; see the notes after them.", "values": {"electron_mass_mₑ": 4.1, "electron_masses_by_direction_mₑ": {"in the ab plane": 6.2, "along c": 2.4}, "electron_density_of_states_mass_mₑ": 4.8, "effective_density_of_conduction_states_at_300_K_per_cm3": 2.6e+20, "conduction_bottom_at": "near k = (0.66, −0.31, 0.38)", "distance_to_the_next_conduction_band_of_its_spin_eV": 0.0, "distance_to_the_conduction_bottom_of_the_other_spin_eV": 1.1, "hole_mass_mₑ": 4.9, "hole_masses_by_direction_mₑ": {"in the ab plane": 4.0, "along c": 9.7}, "hole_density_of_states_mass_mₑ": 6.3, "effective_density_of_valence_states_at_300_K_per_cm3": 3.9e+20, "valence_top_at": "near k = (0.33, 0.3, 0.33)", "distance_to_the_next_valence_band_of_its_spin_eV": 0.0, "distance_to_the_valence_top_of_the_other_spin_eV": 0.65}, "structure": {"cell": {"a": 5.006, "c": 10.626}, "sites": [["Cr", "2c", "1/3", "2/3", 0.25], ["Ac", "2b", 0, 0, 0], ["Ge", "2d", "2/3", "1/3", 0.25], ["O", "12i", 0.0031, 0.399, 0.1491]], "relaxed_in": "r²SCAN+U (U = 1 eV on Cr)", "starting_structure": "a calculated one from the Alexandria database"}, "ground_state": {"method": "r²SCAN+U", "program": "dft", "energy_above_hull_meV_per_atom": 83, "magnetic_order": "ferromagnetic", "kind_of_order_is_decided_in_this_method": false}, "notes_on_the_results": {"notes": ["The gap of these bands, 0.87 eV, is well under HSE06's, 2.36, but HSE06 can overstate the gaps of such compounds, so either may be the nearer.", "The remaining notes are on the crystal's structure and ground state.", "The magnetic order is undecided, since the lowest states are too close to rank with confidence.", "The gap depends on the order: in r²SCAN+U and on the same k-points, another state, with opposed spins and no net moment, has a gap that is 0.08 eV wider.", "In our tests on oxides of tetravalent or pentavalent Cr, so narrow a gap in r²SCAN with a U was typically a quarter of HSE06's. So it may be several times too narrow, though the only one that we could set against measurement was too wide."], "on_the_method": {"known_error": "We have no test on magnets or on bands as narrow as its electrons' and holes', whose masses depend strongly on the functional and the U, and whose real carriers often hop as small polarons."}}, "run_times": {"this_property": ["r²SCAN+U single point with band energies, 6 runs (18 atoms, 256 k-points, spin-polarised): from 34 s (bands at 2 k-points) to 2.1 min (bands at 320 k-points) on 16 vCPUs (Intel Xeon), summing to 7.2 min.", "BoltzTraP2, band interpolation and Boltzmann transport (18 atoms, 6 bands, 272 irreducible k-points): 6 s on 4 vCPUs (AMD EPYC).", "Together these used 1.9 vCPU-hours."]}}